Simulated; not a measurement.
{"formula": "Cs2RbK3F6", "space_group": "C2/m", "property": "band gap", "method": {"name": "HSE06, without phonons or spin–orbit coupling, but for the values that name the coupling", "program": "dft"}, "notes": ["Coordinates of k are in the reciprocal axes of the conventional cell."], "structure": {"cell": {"a": 17.314, "b": 3.955, "c": 7.954, "beta": 103.66}, "sites": [["Cs", "4i", 0.3336, 0, 0.6696], ["Rb", "2a", 0, 0, 0], ["K", "2c", 0, 0, 0.5], ["K", "4i", 0.3346, 0, 0.1655], ["F", "4i", 0.1581, 0, 0.6013], ["F", "4i", 0.1688, 0, 0.0622], ["F", "4i", 0.4939, 0, 0.2536]], "relaxed_in": "r²SCAN", "starting_structure": "a calculated one from the Alexandria database"}, "values": {"band_gap_eV": 7.7, "gap_type": "indirect", "valence_top_at": "zone-boundary point k = (0.5, 0.5, 0)", "conduction_bottom_at": "Γ", "least_direct_gap_eV": 7.76, "least_direct_gap_at": "Γ", "band_gap_with_spin_orbit_eV": 7.68}, "ground_state": {"method": "r²SCAN", "program": "dft", "energy_above_hull_meV_per_atom": 20, "band_gap_eV": 6.48, "magnetic_order": "none"}, "notes_on_the_results": {"notes": ["The gap with spin–orbit coupling is HSE06's, less the 0.02 eV that the coupling takes from the gap in r²SCAN on this structure."], "on_the_method": {"known_error": "In our tests on 19 halides to which it gave over 6 eV, HSE06 was 2 eV narrower than the measured gap on average."}}, "run_times": {"this_property": ["HSE06 single point with band energies (12 atoms, 30 k-points, bands at 4 k-points): 16 s on 16 vCPUs (Intel Xeon).", "r²SCAN+SOC single point with band energies (12 atoms, 36 k-points, with a search for the band edges over many further k-points): 15 s on 16 vCPUs (Intel Xeon).", "Together these used 8.3 vCPU-minutes.", "Of these, the runs added for a study of the band edges with spin–orbit coupling (methods run: r²SCAN+SOC) used 4.0 vCPU-minutes.", "A calculation may also rest on runs that weren't added for it."]}}